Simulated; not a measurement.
{"formula": "Ba4In3", "space_group": "C2/c", "property": "electric field gradients and quadrupole couplings", "method": {"name": "r²SCAN", "program": "dft", "known_error": "In our tests on 74 crystals, 83 quadrupole couplings of various elements lay typically 10% from the measured ones, and within 25% four times in five, though small ones can be far off."}, "notes": ["The gradients are for atoms at rest. Vzz is the tensor's principal value of largest size. A coupling is the size of eQVzz/h, for the isotope's tabulated quadrupole moment Q (Stone, IAEA, INDC(NDS)-0833, 2021). A site's number counts its element's sites in the structure's order.", "Spin–orbit coupling is left out, which can move the gradients at and beside In. In our tests it moved some heavy elements' by next to nothing, and Bi's in Bi₂Se₃ by over half."], "caution": "Some of these results are doubtful; see the notes after them.", "structure": {"cell": {"a": 12.069, "b": 7.224, "c": 13.595, "beta": 107.53}, "sites": [["Ba", "8f", 0.0197, 0.2427, 0.0042], ["Ba", "8f", 0.193, 0.421, 0.8069], ["In", "4e", 0, 0.0294, 0.25], ["In", "8f", 0.2273, 0.0702, 0.4278]], "relaxed_in": "r²SCAN", "starting_structure": "a calculated one from the Open Quantum Materials Database"}, "values": {"sites": {"Ba1": {"Vzz_1e21_V_per_m2": 13.1, "asymmetry": 0.62, "isotope": "137Ba", "quadrupole_coupling_size_MHz": 74.6, "highest_NQR_line_MHz": 39.7}, "Ba2": {"Vzz_1e21_V_per_m2": 8.41, "asymmetry": 0.8, "isotope": "137Ba", "quadrupole_coupling_size_MHz": 48.0, "highest_NQR_line_MHz": 26.5}, "In1": {"Vzz_1e21_V_per_m2": -5.33, "asymmetry": 0.32, "Vzz_axis": "at 81° to its shortest bond (to In)", "isotope": "115In", "quadrupole_coupling_size_MHz": 99.6, "highest_NQR_line_MHz": 16.5}, "In2": {"Vzz_1e21_V_per_m2": -7.98, "asymmetry": 0.84, "Vzz_axis": "at 76° to its shortest bond (to In)", "isotope": "115In", "quadrupole_coupling_size_MHz": 149, "highest_NQR_line_MHz": 23.3}}}, "ground_state": {"method": "r²SCAN", "program": "dft", "energy_above_hull_meV_per_atom": 89, "magnetic_order": "none"}, "notes_on_the_results": {"notes": ["By Löwdin's projections, In1's p orbital along the axis of Vzz holds 0.80 electrons, and the two across it 0.75 each on average; In2's p orbital along the axis of Vzz holds 0.81 electrons, and the two across it 0.70 each on average. These counts move charge from anions to cations, so they compare only between sites with like neighbours, and to about 0.03 electron. In our tests an imbalance of under 0.2 electron followed the gradient poorly.", "At Ba1 and Ba2, a coarser mesh of k-points may change the gradient by up to a quarter, or by 0.04 × 10²¹ V/m² where it is small.", "Where the asymmetry is near 1, Vzz's sign and axis say little.", "The remaining notes are on the crystal's structure and ground state.", "Another structure of this formula, one from Alexandria in space group R-3, lies 23 meV per atom below the crystal."]}, "run_times": {"this_property": ["r²SCAN single point with electric field gradients, 2 runs (14 atoms): 28 s (192 k-points) and 34 s (324 k-points) on 16 vCPUs (Intel Xeon).", "r²SCAN single point (14 atoms, 192 k-points): 35 s on 16 vCPUs (Intel Xeon).", "Together these used 26 vCPU-minutes."]}}